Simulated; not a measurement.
{"formula": "Ti4Fe2Si5", "space_group": "Ibam", "property": "plasma frequency and Fermi velocity", "method": {"name": "r²SCAN", "program": "The DFT code and BoltzTraP2 26.3.1", "known_error": "In our tests on 28 metals, its plasma frequencies missed the measured ones by 13% in the median and were mostly too high, most of all in the magnets Fe and FeSn, at 1.7 and 2.6 times the measured."}, "notes": ["BoltzTraP2 interpolated the bands from 795 irreducible k-points. The sums over the Fermi surface are at 300 K, without spin–orbit coupling. The plasma frequency is Drude's, unscreened. All electrons are taken to have one mean free path λ, which isn't calculated. Correlations that make electrons heavier are left out.", "These are the figures of the magnetic order that is given, and can change much with that order.", "The remaining notes are on the crystal's structure and ground state.", "r²SCAN puts the magnetic metals Cr, Fe and Co too low in energy beside many of their compounds, so one that has been made can seem unstable, most of all where that element is among its competing phases.", "r²SCAN can give a metal moments that are too large, or that the real one lacks, and can choose the wrong order."], "values": {"plasma_frequency_eV": 1.66, "rms_fermi_velocity_1e5_m_per_s": 1.78, "resistivity_times_mean_free_path_1e-16_ohm_m2": 34.2, "lowest_plasma_frequency_eV": 1.14, "highest_plasma_frequency_eV": 2.07, "resistivity_times_mean_free_path_along_best_axis_1e-16_ohm_m2": 23.7, "resistivity_times_mean_free_path_along_worst_axis_1e-16_ohm_m2": 67.0}, "structure": {"cell": {"a": 7.738, "b": 15.907, "c": 4.881}, "sites": [["Ti", "8j", 0.1097, 0.1409, 0], ["Ti", "8j", 0.2451, 0.4366, 0], ["Fe", "8g", 0, 0.3078, 0.25], ["Si", "4a", 0, 0, 0.25], ["Si", "8j", 0.0827, 0.5687, 0], ["Si", "8j", 0.2007, 0.7831, 0]], "relaxed_in": "r²SCAN", "starting_structure": "a calculated one from the Alexandria database"}, "ground_state": {"method": "r²SCAN", "program": "dft", "energy_above_hull_meV_per_atom": 44, "magnetic_order": "antiferromagnetic"}, "notes_on_the_results": {"notes": ["The plasma frequency is 2.07 eV along c, 1.65 along a and 1.14 along b, with a root mean square of 1.66. On their own k-mesh, these sums have 0.46 states per eV and atom at the Fermi level.", "The resistivity times λ is 23.7 × 10⁻¹⁶ Ω m² along c, 32.8 along a and 67.0 along b, with a harmonic mean of 34.2."]}, "run_times": {"this_property": ["r²SCAN single point with band energies, 8 runs (22 atoms, 320 k-points, spin-polarised): from 84 s (bands at 51 k-points) to 4.5 min (bands at 398 k-points) on 16 vCPUs, summing to 22 min.", "BoltzTraP2, band interpolation and Boltzmann transport, 4 runs (22 atoms, 18 bands): from 4 s (308 irreducible k-points) to 7 s (795 irreducible k-points) on 4 vCPUs (AMD EPYC), summing to 21 s.", "Together these used 5.9 vCPU-hours."]}}